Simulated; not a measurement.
{"formula": "Mg3Sb2", "space_group": "R-3c", "property": "band gap", "method": {"name": "HSE06, without phonons or spin–orbit coupling, but for the values that name the coupling", "program": "dft", "known_error": "In our tests on 27 semiconductors to which it gave under 1 eV, HSE06 missed the measured gap by 0.2 eV on average."}, "notes": ["The change that spin–orbit coupling makes to the gap is from HSE06 made self-consistent with it.", "In our tests on 16 gaps under 4 eV, HSE06 with the coupling was 0.2 eV narrower than measured on average, and it can be 1 eV narrower in an ionic crystal."], "caution": "The crystal's structure or ground state is in some doubt; see the notes after the results.", "structure": {"cell": {"a": 7.346, "c": 17.445}, "sites": [["Mg", "18e", 0.2639, 0, 0.25], ["Sb", "12c", 0, 0, 0.1236]], "relaxed_in": "r²SCAN+rVV10", "starting_structure": "a calculated one from the Alexandria database"}, "values": {"band_gap_eV": 0.38, "gap_type": "direct", "valence_top_at": "Γ", "conduction_bottom_at": "Γ", "least_direct_gap_eV": 0.38, "band_gap_with_spin_orbit_eV": 0.27, "least_direct_gap_with_spin_orbit_eV": 0.27}, "measured": ["Measured on Mg3Sb2 (hexagonal, P-3m1): band gap 0.82 eV.", "Measured on Mg3Sb2 (P-3m1): band gap 0.8 eV."], "ground_state": {"method": "r²SCAN+rVV10", "program": "dft", "energy_above_hull_meV_per_atom": 52, "band_gap_eV": 0.29, "band_gap_with_spin_orbit_eV": 0.21, "magnetic_order": "none"}, "notes_on_the_results": {"notes": ["The coupling changes the ground state's gap by at most a third, and on average narrows its direct gaps by under a third of the least one, so the bands are taken not to be inverted by it.", "The remaining notes are on the crystal's structure and ground state.", "The crystal lies 52 meV per atom above another structure of this formula, one from the Materials Project in space group Ia-3.", "Another structure of this formula, a measured one (COD 1539534) in space group P-3m1, lies 45 meV per atom below the crystal."]}, "run_times": {"this_property": ["HSE06 single point, 2 runs (10 atoms): 8 s (50 k-points) and 13 s (4×4×4 k-mesh) on 16 vCPUs (AMD EPYC).", "HSE06 single point with band energies, 4 runs (10 atoms, bands at 3 k-points): from 20 s to 44 s (both of those: 50 k-points) on 16 vCPUs, summing to 1.9 min.", "HSE06+SOC single point (10 atoms, 50 k-points): 68 s on 16 vCPUs (AMD EPYC).", "HSE06+SOC single point with band energies, 2 runs (10 atoms, 50 k-points, bands at 3 k-points): 3.2 to 4.5 min each on 32 vCPUs (Intel Xeon).", "Together these used 5.0 vCPU-hours."]}}